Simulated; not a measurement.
{"formula": "Cs2InPu3O12", "space_group": "C2/m", "property": "orbital make-up of the electronic states", "method": {"name": "r²SCAN+U (U = 1 eV on Pu), with Löwdin's projections of the states", "program": "dft", "known_error": "We haven't tested it with a U on an f shell, and without a U another choice of orbitals often changes a share by 10 to 60% of itself, and typically moves a centre by 0.1 eV, or by 0.3 for an early metal's d and 0.7 for a metal's p."}, "notes": ["The DFT code projects the states on free atoms' orbitals, made orthogonal by Löwdin's method, and our own script averages over energy, so counts and shares are approximate.", "A shell's centre is the mean energy of the middle 80% of its filled states, over all its element's atoms, and its marks are the means around their 10% and 90% points. Its count includes its share of the bonds, so a formally empty shell has one too.", "What a shell has below the lowest energy that is counted, as in the 2s bands of N, O and F, is left out, so its count can be short.", "Energies are from the valence-band top, and states are counted down to −12 eV, or −17 for Cs 5p and In 5s. A shell may have gaps between its marks, so its centre is a mean and needn't be a level. Weight in a distant band can pull a mark far out, and the centre too.", "The U lowers the filled states of the shell that it acts on and raises the empty ones, so these figures depend on its size.", "In reality the 5f states of Pu are much changed by spin–orbit coupling and by correlation, which are left out, so their figures are only a rough guide.", "The shares of the highest filled and the lowest empty state are means over any states that are degenerate with them. Those within 0.3 eV can differ, since a flatter band nearby can outweigh that state.", "The rest of the states lies in shells that aren't named, such as most elements' outer s, or in no orbital, as between the atoms. Most metals' empty p shells aren't projected on, so their neighbours' counts and shares take in part of that weight.", "The empty d shell of Cs isn't projected on, so the other atoms' shares take in part of that weight.", "The d shell of Pu is wide enough to take in part of the neighbours' states, so its weight in the filled states can be too high.", "These states are calculated without spin–orbit coupling, which would split Cs 5p and In 5p.", "The remaining notes are on the crystal's structure and ground state.", "With spin–orbit coupling a gap in r²SCAN+U is usually too narrow, so it needn't be nearer the real one than the gap without.", "r²SCAN+U can choose the wrong magnetic order, or give one to a crystal that really has none.", "With a U, an order of the f orbitals can distort a crystal far more than it really does."], "caution": "The crystal's structure or ground state is in some doubt; see the notes after the results.", "structure": {"cell": {"a": 12.943, "b": 7.98, "c": 7.528, "beta": 122.17}, "sites": [["Cs", "4i", 0.3834, 0, 0.6429], ["In", "2a", 0, 0, 0], ["Pu", "2c", 0, 0, 0.5], ["Pu", "4e", 0.25, 0.25, 0], ["O", "4i", 0.0699, 0, 0.3359], ["O", "4i", 0.3107, 0, 0.0491], ["O", "8j", 0.1285, 0.194, 0.0662], ["O", "8j", 0.1324, 0.2059, 0.7039]], "relaxed_in": "r²SCAN+U (U = 1 eV on Pu)", "starting_structure": "a calculated one from the Alexandria database"}, "values": {"filled_shells": {"Cs 5p": {"electrons_per_atom": 5.9, "centre_eV": -7.06, "lower_mark_eV": -7.2, "upper_mark_eV": -6.8}, "In 5s": {"electrons_per_atom": 0.5, "centre_eV": -6.12, "lower_mark_eV": -13.4, "upper_mark_eV": -2.7}, "In 5p": {"electrons_per_atom": 0.6, "centre_eV": -4.0, "lower_mark_eV": -5.1, "upper_mark_eV": -1.9}, "Pu 6d": {"electrons_per_atom": 1.6, "centre_eV": -3.59, "lower_mark_eV": -5.0, "upper_mark_eV": -2.4}, "Pu 5f": {"electrons_per_atom": 4.7, "centre_eV": -1.99, "lower_mark_eV": -3.4, "upper_mark_eV": -0.4}, "O 2p": {"electrons_per_atom": 4.5, "centre_eV": -2.55, "lower_mark_eV": -4.3, "upper_mark_eV": -0.8}}, "shares_within_0.3_eV_of_the_valence_band_top_percent": {"Pu 5f": 65, "O 2p": 32, "the rest": 3}, "shares_within_0.3_eV_of_the_conduction_band_bottom_percent": {"Pu 5f": 77, "O 2p": 18, "Pu 6d": 1, "the rest": 4}, "shares_of_the_highest_filled_state_percent": {"Pu 5f": 63, "O 2p": 32, "Pu 6d": 1, "the rest": 4}, "shares_of_the_lowest_empty_state_percent": {"Pu 5f": 76, "O 2p": 15, "Pu 6d": 1, "In 5s": 1, "the rest": 6}}, "ground_state": {"method": "r²SCAN+U", "program": "dft", "energy_above_hull_meV_per_atom": 68, "magnetic_order": "antiferromagnetic"}, "notes_on_the_results": {"notes": ["The highest energy at which Cs 5p holds most of the states is −6.91 eV, and the next band begins 0.60 eV above that.", "The remaining notes are on the crystal's structure and ground state.", "The crystal's relaxation began in space group R-3m with 18 atoms in the primitive cell, and didn't keep that symmetry.", "The ground state's moments on plutonium are the spins alone, without the orbital moments that spin–orbit coupling brings. The real moments on plutonium, and their order, may be quite different, or they may vanish.", "The electrons with a U may settle in several states, and this is the lowest that a search found in this cell.", "The ground state's band edges weren't searched for again with spin–orbit coupling, so its gap with that may be too wide."]}, "run_times": {"this_property": ["r²SCAN+U single point with density of states (36 atoms, 4×4×4 k-mesh, 9×9×9 k-mesh for the density of states, spin-polarised): 11 min on 16 vCPUs (AMD EPYC)."]}}